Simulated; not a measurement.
{"material": "amorphous SrTiO₃", "defect": "Ge in place of Ti", "method": "These results are calculated by density functional theory, in the hybrid HSE06 unless a key names another functional. The film is modelled by 6 periodic cells, with no surface, which were chosen from 8 for a low energy and a wide gap. First the learned potential PET-MAD-S 1.6 quenched them from the melt at about 60 K/ps, with springs to keep hot anions from pairing. r²SCAN then aged each by keeping whichever of over 100 local disturbances lowered it, and r²SCAN+rVV10 relaxed it to zero stress. Plain r²SCAN then relaxed its atoms once more. Each site is a random Ti atom of a cell. The film only relaxes about the defect, and isn't melted or annealed with it, so an impurity that was there during growth may be bonded otherwise. Our plane-wave PAW DFT code relaxed each charge at fixed volume and spin, first in r²SCAN (500 eV) from distorted starts and from the neighbouring charges' structures, and then in HSE06 (450 eV) from the best of those, at Γ. Spin–orbit coupling and zero-point motion are left out. Charged cells have Kumagai and Oba's correction, and vertical levels that of Gake et al., both in our own code, with the film's dielectric constants from perturbation theory in r²SCAN, at Γ in one to three of its cells.", "known_error": "In our tests, mostly on vacancies, H and main-group guests in oxides and nitrides, a site's thermodynamic level in HSE06 moved by 0.05 eV in VASP at the same structures (root mean square), by 0.2 in a cell four times as large, and by 0.2 with 60% more starts, which moved a mean of six sites by 0.1. Most hardly moved, and a few by 1 eV or more. Those starts moved HSE06's vertical levels by 0.4 eV, and formation energies in both HSE06 and r²SCAN by 0.2, apart from two sites in Si₃N₄. Where we compared them, HSE06's gaps of such cells lay from about 1.5 eV under measured ones (SiO₂ and AlN) to about 1 over (Nb₂O₅), so whether a level near an edge is in a real film's gap isn't settled.", "check_against_measurements": "In HSE06, eleven vertical levels in amorphous oxides were 0.9 eV from measured absorption, photoemission and detrapping energies (root mean square), which misses our bar of 0.6, though an absorption also has the attraction that these leave out. The error in a change was 1.2 eV, against 2.1 for predicting none. HSE06's thermodynamic levels in two silicate glasses failed against redox potentials in melts: under 80% of pairs were in order, and changes were worse than predicting none. A melt compensates each charge and these cells don't, and the errors follow the defect's charge, by about 1 eV for each unit.", "definitions": "A level is the Fermi level at which two relaxed charges are equal in energy, whatever barrier lies between them. A vertical level keeps the atoms of its first charge, and has no attraction between electron and hole. Each method's edges are its own highest filled and lowest empty levels of the same cell with nothing added. They can be tail states, and they and the film's own traps can lie on the miscoordinated atoms that a fast quench leaves. U is the level at which a charge gains an electron less that at which it loses one. It is given only at sites where every carrier is on or beside the defect, and the spin on the Ge changes in both steps with no bond between anions made or broken, so its mean needn't be the difference of the mean levels. A carrier counts as spread if under about half of it lies in a sphere of 15 atoms' volume. So small a cell can't hold a shallow, hydrogen-like state. A state with no unpaired electron is spin-restricted. Each method has its own state of each charge, which is the lowest that it found, except that one with a spread carrier has to be 0.7 eV lower to count, and one with a carrier trapped elsewhere 0.5 eV. Charges that weren't tried can be lower, as the film itself can trap further carriers. A bond is any contact within 0.45 Å of the covalent radii's sum that no third atom bridges at over 80°. Formation energies have the Fermi level at the method's own valence edge, and exchange atoms with Ge and ω-Ti. They leave out what the glass itself gained, where undoing the defect shows a gain. If the Ge held all the change, its formal valence would be the charge plus 4. An atom's spin or share is that in its Voronoi cell.", "charges_tried": ["+1", "0", "−1", "−2"], "site": "2 of 6", "place_angstrom": [8.2, 1.19, 8.06], "bonds_of_the_Ti_that_was_there_in_r2scan": "O at 1.78, O at 1.84, O at 1.96, O at 1.98, O at 1.98 Å", "the_host_cells_atoms_by_number_of_bonds_in_r2scan": {"O": {"3": 7, "4": 38, "5": 17, "6": 1}, "Sr": {"6": 3, "7": 11, "8": 7}, "Ti": {"5": 13, "6": 8}}, "structure_before_relaxing_made_from_the_r2scan_host": {"lattice_angstrom": [[11.534, 0.091, -0.098], [0.096, 11.229, 0.126], [-0.103, 0.135, 11.488]], "positions_angstrom": {"O1": [8.38, 7.95, 10.13], "O2": [4.61, 2.37, 6.83], "O3": [7.2, 2.28, 3.67], "O4": [6.76, 10.89, 2.74], "O5": [7.69, 5.24, 9.97], "O6": [11.36, -0.36, 6.58], "O7": [10.7, 9.31, 10.95], "O8": [5.67, 4.85, 3.62], "O9": [4.94, 5.02, 6.46], "O10": [11.54, 4.86, 2.62], "O11": [4.14, 9.87, 1.78], "O12": [8.51, 5.2, 7.33], "O13": [3.15, 4.48, 2.19], "O14": [4.56, 5.57, 9.33], "O15": [10.23, 6.51, 8.68], "O16": [1.41, 1.75, 7.36], "O17": [5.02, 7.64, 6.05], "O18": [3.76, 7.0, 0.78], "O19": [5.46, 4.65, 0.82], "O20": [0.33, 8.1, 3.6], "O21": [6.53, 7.17, 8.21], "O22": [9.81, 6.85, 0.97], "O23": [11.4, 7.83, 6.53], "O24": [1.62, 9.09, 1.48], "O25": [8.96, 10.91, 8.82], "O26": [3.19, 9.41, 5.49], "O27": [11.47, 4.99, 6.57], "O28": [7.62, 8.98, 4.73], "O29": [4.01, 6.8, 3.72], "O30": [1.6, 4.91, 4.54], "O31": [1.08, 2.58, 1.64], "O32": [8.16, 2.4, 9.45], "O33": [10.43, 3.26, 4.6], "O34": [7.47, 1.26, 6.22], "O35": [4.3, 1.91, 1.58], "O36": [8.81, 4.68, 2.22], "O37": [8.95, 0.12, 3.73], "O38": [-1.6, 1.86, 7.68], "O39": [2.69, 11.01, 11.24], "O40": [9.75, 9.31, 2.16], "O41": [7.08, 6.46, 5.16], "O42": [8.62, 1.1, 1.15], "O43": [3.93, 11.09, 7.53], "O44": [9.85, 6.05, 4.87], "O45": [2.6, 3.55, 10.88], "O46": [1.91, 8.58, 10.61], "O47": [6.22, 7.1, 2.01], "O48": [0.29, 2.51, 9.98], "O49": [0.62, 5.16, 0.01], "O50": [7.99, 9.84, 0.37], "O51": [10.23, 3.5, 0.21], "O52": [2.38, 2.31, 4.07], "O53": [5.19, 2.52, 10.67], "O54": [3.86, 8.23, 8.31], "O55": [6.14, 9.72, 6.91], "O56": [5.38, 0.42, 4.87], "O57": [0.51, 10.89, 3.69], "O58": [8.76, 8.02, 7.04], "O59": [0.46, 11.06, 9.52], "O60": [2.68, 6.05, 7.46], "O61": [5.0, 9.24, 10.86], "O62": [0.21, 11.08, 0.99], "O63": [6.3, 0.81, 8.45], "Sr64": [5.18, 9.21, 3.76], "Sr65": [6.05, 3.64, 8.62], "Sr66": [1.92, 0.25, 5.49], "Sr67": [8.41, 7.09, 3.1], "Sr68": [1.54, 6.69, 1.9], "Sr69": [2.83, 1.34, 9.32], "Sr70": [2.33, 0.44, 1.95], "Sr71": [2.2, 6.3, 9.93], "Sr72": [10.47, 1.81, 2.69], "Sr73": [7.65, 3.33, 0.41], "Sr74": [10.14, 9.52, 5.13], "Sr75": [10.64, 9.05, 8.55], "Sr76": [5.95, 6.85, 10.92], "Sr77": [9.91, 0.92, 10.69], "Sr78": [8.11, 4.1, 5.07], "Sr79": [2.45, 3.83, 6.55], "Sr80": [1.92, 7.34, 5.42], "Sr81": [4.8, 2.63, 3.85], "Sr82": [10.02, 4.0, 8.96], "Sr83": [5.58, 0.08, 0.41], "Sr84": [6.84, 9.65, 9.26], "Ti85": [10.31, 6.44, 6.81], "Ti86": [1.03, 10.15, 11.15], "Ti87": [4.27, 9.33, 6.96], "Ti88": [4.43, 6.47, 7.77], "Ti89": [-0.35, 4.73, 4.76], "Ti90": [0.15, 9.56, 2.52], "Ti91": [4.87, 5.97, 2.19], "Ti92": [7.12, 8.12, 6.22], "Ti93": [3.61, 8.89, 0.33], "Ti94": [4.18, 3.4, 11.87], "Ti95": [9.34, 8.48, 0.13], "Ti96": [5.41, 0.78, 6.79], "Ti97": [8.18, 6.44, 8.71], "Ti98": [11.46, 0.96, 7.76], "Ti99": [0.76, 3.48, 11.42], "Ti100": [7.25, 0.69, 4.36], "Ti101": [10.25, 5.04, 1.25], "Ti102": [8.43, 10.74, 2.06], "Ti103": [5.31, 6.03, 5.0], "Ti104": [1.8, 3.7, 3.04], "Ge105": [8.2, 1.19, 8.06]}}, "gap_in_hse06_ev": 5.0, "gap_in_r2scan_ev": 3.65, "levels": [{"charges": "+1/0", "above_valence_edge_in_hse06_ev": 0.67, "below_conduction_edge_in_hse06_ev": 4.33, "above_valence_edge_in_r2scan_ev": -0.02, "notes_on_hse06": ["Here the spin changes on the atoms beside the Ge, and hardly on the Ge itself."]}, {"charges": "0/−1", "above_valence_edge_in_hse06_ev": 4.66, "below_conduction_edge_in_hse06_ev": 0.34, "above_valence_edge_in_r2scan_ev": 3.76}, {"charges": "−1/−2", "above_valence_edge_in_hse06_ev": 3.52, "below_conduction_edge_in_hse06_ev": 1.48, "above_valence_edge_in_r2scan_ev": 2.76}, {"charges": "0/−2", "above_valence_edge_in_hse06_ev": 4.09, "below_conduction_edge_in_hse06_ev": 0.91, "above_valence_edge_in_r2scan_ev": 3.26}], "vertical_levels": [{"from_charge": "+1", "to_charge": "0", "above_valence_edge_in_hse06_ev": 2.54, "below_conduction_edge_in_hse06_ev": 2.46}, {"from_charge": "−1", "to_charge": "0", "above_valence_edge_in_hse06_ev": 2.8, "below_conduction_edge_in_hse06_ev": 2.21}, {"from_charge": "−1", "to_charge": "−2", "above_valence_edge_in_hse06_ev": 5.29, "below_conduction_edge_in_hse06_ev": -0.29, "notes_on_hse06": ["Here it lies within the conduction band."]}, {"from_charge": "−2", "to_charge": "−1", "above_valence_edge_in_hse06_ev": 1.58, "below_conduction_edge_in_hse06_ev": 3.42}], "u_by_charge_in_hse06_ev": {"−1": -1.14}, "gained_by_the_glass_itself_in_hse06_ev": 0.03, "states_in_hse06": [{"charge": "+1", "unpaired_electrons": 1, "carriers": "on or beside the defect", "lowest_of_the_charges_tried_at_fermi_levels": "below 0.67 eV", "formation_energy_in_r2scan_ev": 4.64, "correction_included_in_hse06_ev": 0.12, "bonds_of_the_added_Ge": "O at 1.74, O at 1.80, O at 1.84, O at 1.86, O at 1.89 Å", "atoms_with_most_spin": [{"atom": "O32", "spin": 0.65, "from_the_added_atom_angstrom": 1.8, "bonds": "Ge at 1.84, Sr at 2.50, Sr at 2.59, Sr at 2.63 Å"}, {"atom": "O38", "spin": 0.33, "from_the_added_atom_angstrom": 1.9, "bonds": "Ge at 1.89, Ti at 1.92, Sr at 2.71 Å"}], "other_minima": [{"uncorrected_energy_over_this_in_hse06_ev": -0.2, "unpaired_electrons": 1, "carriers": "some trapped elsewhere in the film"}, {"uncorrected_energy_over_this_in_hse06_ev": 0.34, "unpaired_electrons": 1}], "unpaired_electrons_tried_in_either_method": [1], "starts": {"HSE06": 4, "r²SCAN": 12}, "largest_force_ev_per_angstrom": 0.027, "relaxed_positions_of_atoms_that_moved_over_0.15_angstrom": {"O5": [7.66, 5.31, 9.84], "O6": [11.23, -0.22, 6.6], "O9": [5.09, 5.02, 6.52], "O12": [8.69, 5.33, 7.32], "O13": [3.06, 4.54, 2.08], "O15": [10.34, 6.62, 8.72], "O18": [3.82, 7.12, 0.95], "O23": [11.52, 7.87, 6.66], "O32": [8.27, 2.42, 9.19], "O36": [8.75, 4.78, 2.58], "O38": [-1.76, 1.94, 7.79], "O42": [8.74, 1.09, 1.24], "O44": [9.96, 6.16, 4.9], "O45": [2.77, 3.1, 10.79], "O48": [0.15, 2.47, 10.04], "O49": [0.8, 5.02, -0.47], "O51": [9.82, 3.69, 0.33], "O53": [5.51, 2.54, 10.85], "O60": [2.74, 6.03, 7.24], "Sr68": [1.44, 6.67, 1.35], "Sr69": [2.83, 1.11, 9.24], "Sr71": [1.46, 6.71, 9.15], "Sr72": [10.6, 1.73, 2.79], "Sr73": [7.48, 3.25, 1.22], "Sr75": [10.48, 9.16, 8.52], "Sr80": [1.96, 7.32, 5.23], "Sr82": [9.99, 4.22, 9.28], "Ti99": [1.01, 3.42, 11.26], "Ti101": [10.07, 5.04, 1.44], "Ge105": [8.14, 1.11, 7.91]}}, {"charge": "0", "unpaired_electrons": 0, "lowest_of_the_charges_tried_at_fermi_levels": "above 0.67 eV and below 4.09 eV", "formation_energy_in_r2scan_ev": 4.62, "bonds_of_the_added_Ge": "O at 1.75, O at 1.80, O at 1.84, O at 1.90, O at 1.93 Å", "other_minima": [{"uncorrected_energy_over_this_in_hse06_ev": 0.15, "unpaired_electrons": 0}], "unpaired_electrons_tried_in_either_method": [0], "starts": {"HSE06": 4, "r²SCAN": 12}, "largest_force_ev_per_angstrom": 0.017, "relaxed_positions_of_atoms_that_moved_over_0.15_angstrom": {"O3": [7.27, 2.21, 3.83], "O18": [3.83, 7.13, 0.96], "O23": [11.5, 7.8, 6.68], "O34": [7.55, 1.13, 6.33], "O45": [2.64, 3.09, 10.98], "O46": [1.87, 8.47, 10.71], "O49": [0.87, 5.1, -0.43], "O51": [10.19, 3.66, 0.2], "O53": [5.35, 2.54, 10.78], "O54": [3.71, 8.14, 8.27], "O60": [2.68, 5.98, 7.24], "Sr68": [1.47, 6.7, 1.37], "Sr70": [2.31, 0.55, 1.81], "Sr71": [1.4, 6.69, 9.15], "Sr75": [10.42, 9.14, 8.52], "Sr76": [5.76, 6.81, 10.85], "Sr80": [1.94, 7.33, 5.24]}}, {"charge": "−1", "unpaired_electrons": 1, "carriers": "on or beside the defect", "formation_energy_in_r2scan_ev": 8.37, "correction_included_in_hse06_ev": 0.1, "bonds_of_the_added_Ge": "O at 1.79, O at 1.89, O at 1.96, O at 2.03, O at 2.04 Å", "atoms_with_most_spin": [{"atom": "Ge105", "spin": 0.38}, {"atom": "O32", "spin": 0.12, "from_the_added_atom_angstrom": 1.9, "bonds": "Ge at 1.89, Sr at 2.47, Sr at 2.49, Sr at 2.55, Sr at 2.58 Å"}, {"atom": "O34", "spin": 0.1, "from_the_added_atom_angstrom": 2.0, "bonds": "Ti at 1.84, Ge at 2.03, Ti at 2.15 Å"}], "unpaired_electrons_tried_in_either_method": [1], "starts": {"HSE06": 2, "r²SCAN": 14}, "largest_force_ev_per_angstrom": 0.045, "relaxed_positions_of_atoms_that_moved_over_0.15_angstrom": {"O2": [4.69, 2.22, 6.64], "O3": [7.29, 2.14, 3.99], "O4": [6.85, 10.76, 2.7], "O7": [10.75, 9.14, 10.88], "O10": [11.59, 5.05, 2.59], "O12": [8.6, 5.32, 7.34], "O13": [3.07, 4.56, 2.09], "O14": [4.53, 5.42, 9.23], "O18": [3.86, 7.14, 0.94], "O20": [0.23, 8.24, 3.73], "O23": [11.5, 7.84, 6.73], "O25": [8.89, 11.04, 8.82], "O31": [0.97, 2.68, 1.68], "O34": [7.54, 0.6, 6.25], "O35": [4.43, 1.92, 1.68], "O36": [8.75, 4.66, 2.39], "O37": [9.04, 0.0, 3.67], "O45": [2.62, 3.01, 11.04], "O46": [1.89, 8.46, 10.73], "O49": [0.92, 5.07, -0.51], "O50": [8.1, 9.92, 0.29], "O51": [10.22, 3.7, 0.24], "O54": [3.67, 8.09, 8.29], "O55": [6.05, 9.64, 7.02], "O56": [5.41, 0.24, 4.83], "O57": [0.6, 11.0, 3.61], "O60": [2.67, 5.94, 7.25], "Sr68": [1.51, 6.67, 1.29], "Sr69": [2.89, 1.18, 9.3], "Sr70": [2.31, 0.57, 1.82], "Sr71": [1.37, 6.74, 9.1], "Sr75": [10.39, 9.22, 8.51], "Sr76": [5.76, 6.82, 10.82], "Sr79": [2.56, 3.71, 6.46], "Sr80": [1.91, 7.31, 5.24], "Sr81": [4.91, 2.52, 3.97], "Ti96": [5.46, 0.6, 6.77], "Ti100": [7.3, 0.45, 4.43], "Ti101": [10.13, 5.06, 1.42], "Ge105": [8.17, 1.36, 8.03]}}, {"charge": "−2", "unpaired_electrons": 0, "carriers": "on or beside the defect", "lowest_of_the_charges_tried_at_fermi_levels": "above 4.09 eV", "formation_energy_in_r2scan_ev": 11.13, "correction_included_in_hse06_ev": 0.41, "bonds_of_the_added_Ge": "O at 1.81, O at 1.88, O at 1.88, Ti at 3.18, Sr at 3.23 Å", "other_minima": [{"uncorrected_energy_over_this_in_hse06_ev": 0.49, "unpaired_electrons": 2, "carriers": "some trapped elsewhere in the film"}, {"uncorrected_energy_over_this_in_hse06_ev": 0.96, "unpaired_electrons": 2, "carriers": "some trapped elsewhere in the film"}], "unpaired_electrons_tried_in_either_method": [0, 2], "starts": {"HSE06": 5, "r²SCAN": 33}, "largest_force_ev_per_angstrom": 0.028, "relaxed_positions_of_atoms_that_moved_over_0.15_angstrom": {"O2": [4.6, 2.23, 6.69], "O3": [7.49, 2.04, 4.08], "O4": [6.88, 10.73, 2.68], "O6": [11.48, -0.27, 6.64], "O7": [10.79, 9.0, 10.84], "O10": [11.62, 5.15, 2.61], "O11": [4.12, 10.02, 1.77], "O13": [3.08, 4.55, 2.04], "O14": [4.5, 5.41, 9.22], "O16": [1.55, 1.76, 7.48], "O18": [3.87, 7.16, 0.98], "O20": [0.1, 8.35, 3.81], "O22": [9.66, 6.74, 0.9], "O23": [11.5, 7.83, 6.76], "O24": [1.5, 9.08, 1.58], "O25": [8.79, 11.03, 8.71], "O31": [0.96, 2.7, 1.76], "O32": [8.17, 2.61, 9.8], "O33": [10.57, 3.33, 4.56], "O34": [8.48, 0.16, 5.94], "O35": [4.49, 1.93, 1.77], "O36": [8.78, 4.64, 2.49], "O37": [9.2, -0.15, 3.43], "O39": [2.59, 10.89, 11.21], "O40": [9.75, 9.18, 1.9], "O43": [3.71, 10.95, 7.37], "O45": [2.59, 2.89, 11.18], "O46": [1.91, 8.45, 10.76], "O49": [0.97, 5.02, -0.56], "O50": [8.12, 9.92, 0.16], "O51": [10.3, 3.69, 0.34], "O52": [2.55, 2.39, 4.04], "O53": [5.26, 2.58, 10.84], "O54": [3.67, 8.1, 8.24], "O55": [6.01, 9.68, 7.06], "O56": [5.69, 0.27, 5.04], "O57": [0.65, 11.07, 3.56], "O60": [2.7, 5.98, 7.21], "O62": [0.05, 11.01, 0.88], "O63": [5.58, 0.7, 8.74], "Sr65": [6.22, 3.34, 8.69], "Sr67": [8.46, 7.23, 3.18], "Sr68": [1.52, 6.66, 1.21], "Sr69": [3.09, 1.18, 9.35], "Sr70": [2.3, 0.6, 1.79], "Sr71": [1.37, 6.76, 9.06], "Sr74": [10.14, 9.62, 5.34], "Sr75": [10.35, 9.22, 8.51], "Sr76": [5.73, 6.82, 10.8], "Sr77": [9.65, 0.95, 10.52], "Sr79": [2.59, 3.72, 6.49], "Sr80": [1.86, 7.33, 5.2], "Sr81": [5.05, 2.44, 4.08], "Ti87": [4.18, 9.18, 6.9], "Ti94": [4.19, 3.35, 12.03], "Ti96": [5.25, 0.59, 6.97], "Ti98": [11.59, 1.0, 7.87], "Ti100": [7.49, 0.32, 4.41], "Ti101": [10.15, 5.06, 1.49], "Ti102": [8.5, 10.71, 1.91], "Ge105": [8.33, 1.2, 7.49]}}]}